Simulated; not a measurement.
{"formula": "Rb2ThSi3O9", "space_group": "P6_3/m", "property": "refractive index and optical absorption", "method": {"name": "r²SCAN by independent particles, moved to HSE06's gap, without excitons, local fields, phonons or spin–orbit coupling", "program": "dft", "known_error": "In our tests on 54 crystals with direct gaps over 1.2 eV, it missed the refractive index measured below the gap by 3% on average, while Abbe numbers were about a quarter too high, and absorption near the edge was often only half the measured."}, "notes": ["The onsets share the error of HSE06's gap. In our tests on 19 crystals other than halides to which it gave over 6 eV, HSE06 missed the measured gap, mostly an edge of absorption, by 0.65 eV on average, and was usually too narrow.", "The remaining notes are on the crystal's structure and ground state.", "The gap in r²SCAN is typically 20 to 30% too narrow, by our tests."], "caution": "Some of these results are doubtful; see the notes after them.", "values": {"refractive_index_at_long_wavelengths": 1.61, "electronic_permittivity": 2.59, "refractive_index_at_589_nm": 1.62, "refractive_index_at_589_nm_by_polarisation": {"across c": 1.62, "along c": 1.64}, "birefringence_at_long_wavelengths": 0.018, "birefringence_at_589_nm": 0.02, "abbe_number": 66, "onset_of_direct_absorption_at_1_per_μm_eV": 7.45, "onset_above_band_gap_eV": 1.19, "onset_of_direct_absorption_at_10_per_μm_eV": 7.84, "direct_absorption_at_589_nm_per_μm": 0, "efficiency_of_an_ideal_solar_cell_0.5_μm_thick_by_direct_absorption_percent": 0.0}, "structure": {"cell": {"a": 7.312, "c": 10.644}, "sites": [["Rb", "4f", "1/3", "2/3", 0.0566], ["Th", "2b", 0, 0, 0], ["Si", "6h", 0.4013, 0.1316, 0.25], ["O", "6h", 0.4913, 0.3882, 0.25], ["O", "12i", 0.0288, 0.7548, 0.6224]], "relaxed_in": "r²SCAN", "starting_structure": "a measured one from the Crystallography Open Database"}, "ground_state": {"method": "r²SCAN", "program": "dft", "energy_above_hull_meV_per_atom": 0, "magnetic_order": "none"}, "notes_on_the_results": {"notes": ["Every transition is moved up by 1.02 eV, which makes the least direct gap 6.34 eV, as in HSE06. The band gap in HSE06 is 6.25 eV, and without phonons nothing is absorbed between the two.", "The transition across r²SCAN's least direct gap, at Γ, is weak: its Kane energy 2|p|²/m is 0.01 eV, as a mean over polarisations (0.00 across c and 0.03 along c). That is summed over the 3 transitions within about 0.03 eV of the lowest. The first transition at that point whose mean Kane energy is 1 eV or more lies 1.11 eV higher.", "Direct absorption that is under 1 per μm, but can still matter in a thick piece, begins at the least direct gap of 6.34 eV.", "The polarisations' onsets lie close together: their spread, from where one reaches 1 per μm to where all do, is 0.06 eV.", "Up to 13 eV, the mean ε₂, smoothed, has peaks of 2.7 at 9.3 eV, 2.8 at 10.7 eV and 2.8 at 11.8 eV.", "Spin–orbit coupling, which is left out, narrows the least direct gap by 0.11 eV, and may move the onsets by as much."]}, "run_times": {"this_property": ["HSE06 single point with band energies (30 atoms, 18 k-points, bands at 2 k-points): 34 s on 16 vCPUs (AMD EPYC).", "r²SCAN single point with independent-particle optics, 2 runs (30 atoms, 48 k-points): 27 s (1 k-point for the optics, 85 empty bands) and 12 min (124 empty bands) on 4 vCPUs (AMD EPYC).", "Together these used 59 vCPU-minutes."]}}